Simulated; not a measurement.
{"formula": "Ba5Mo2O10", "space_group": "Cc", "property": "surface energy and band edges", "of": {"face": "(0 1 0)", "termination": "half a plane of Ba4O2, with O at 0.17 Å beneath it as cut"}, "method": {"name": "r²SCAN+U (U = 2.7 eV on Mo) on a slab, with HSE06 for the band edges that are marked so", "program": "dft", "known_error": "Magnets with a gap are untested, and on ten faces of other crystals ionisation energies were on average 0.8 eV too low in r²SCAN and 0.4 eV off in HSE06, and up to 1.7 and 1.1 too low. No slab in those tests had a U."}, "notes": ["Those differ slightly, which adds to the error of any difference between the runs, and can by itself fail a check.", "The slab was started in the crystal's magnetic order, and no other was tried at the face.", "The moments are sizes, for each element's outermost atoms, however deep those lie. Each is within a sphere whose radius is about 0.4 of its atom's shortest bond, so a change in that bond at the face changes the value by that alone.", "The cut leaves half of one plane on each side, and a face that ends in a whole plane can have very different values.", "The cut breaks 23.9 Ba–O (2.48 to 3.21 Å) bonds per nm², for the two new faces together.", "The slab is bare and stoichiometric. A learned potential (PET-OMat) chose its cut and starting positions, from which r²SCAN+U relaxed it, with its middle held. A reconstruction may have been missed.", "The remaining notes are on the crystal's structure and ground state.", "The gap in r²SCAN+U may be too narrow, but a U on Mo or W can also open a gap in a crystal that is really a metal.", "r²SCAN+U can choose the wrong magnetic order, or give one to a crystal that really has none.", "A U can give moments to a compound with one d electron that really has none, as it does the metal SrVO₃, and VO₂, whose ions really pair."], "caution": "Some of these results are doubtful; see the notes after them.", "structure": {"cell": {"a": 6.073, "b": 10.513, "c": 17.877, "beta": 90.46}, "sites": [["Ba", "4a", 0, 0, 0], ["Ba", "4a", 0.0042, -0.0027, 0.2283], ["Ba", "4a", 0.0137, 0.3365, 0.1156], ["Ba", "4a", 0.0079, 0.3164, 0.8825], ["Ba", "4a", 0.0249, 0.3458, 0.3451], ["Mo", "4a", 0.0117, 0.333, 0.5349], ["Mo", "4a", 0.4984, 0.1658, 0.1919], ["O", "4a", 0.2181, 0.4185, 0.6145], ["O", "4a", 0.2468, 0.2428, 0.4948], ["O", "4a", 0.234, 0.2732, 0.7454], ["O", "4a", 0.2493, 0.231, 0.2424], ["O", "4a", 0.2805, 0.098, 0.1085], ["O", "4a", 0.3033, 0.2594, 0.9726], ["O", "4a", 0.431, 0.4283, 0.364], ["O", "4a", 0.4908, 0.3153, 0.1175], ["O", "4a", 0.461, 0.0068, 0.2458], ["O", "4a", 0.4877, 0.0174, 0.9799]], "relaxed_in": "r²SCAN+U (U = 2.7 eV on Mo)", "starting_structure": "a guess, made by putting other elements into another crystal's structure, and relaxing or resizing it with learned potentials", "slab": {"atoms": 136, "thickness_A": 21.0, "surface_cell": {"a": 6.07, "b": 17.88, "gamma": 90.5}}}, "values": {"surface_energy_J_per_m2": 0.67, "ionisation_energy_eV": 2.28, "electron_affinity_eV": 0.78, "ionisation_energy_hse06_eV": 2.31, "electron_affinity_hse06_eV": 0.48, "gap_at_face_eV": 1.5, "tensile_surface_stress_averaged_over_directions_N_per_m": 0.3, "outer_atoms_move_out_from_slab_middle_A": {"Ba": -0.26, "O": 0.2}, "moment_within_spheres_of_topmost_atoms_μB": {"Mo": 0.41}, "their_moment_within_spheres_in_the_crystal_μB": {"Mo": 0.46}}, "ground_state": {"method": "r²SCAN+U", "program": "dft", "energy_above_hull_meV_per_atom": 30, "magnetic_order": "antiferromagnetic"}, "notes_on_the_results": {"notes": ["In HSE06 the crystal and the slab may have their open shells in different states, so its band edges are less sure.", "In the slab's middle, the orbitals that have a U started from the crystal's own filling. Near its faces they went on from a thinner slab's, which had started from that too. The free atoms were slightly shaken. Some or all of the outer Mo ions ended in another filling than the crystal's. The outer ions' other fillings weren't searched, and one may lie lower.", "Another cut of this face gives 0.69 J/m².", "The remaining notes are on the crystal's structure and ground state.", "A U works against bonds between atoms of Mo or W, and favours moments in their place. In this crystal, atoms of Mo or W have moments, and their polyhedra share edges or faces. Not all such neighbours really bond. But if these do, their moments, their couplings and the gap may be false, and a form with shorter bonds may be more stable. An oxide may also seem much more stable than it is: of 36 with such moments, the U lowered the energy above the hull in 28, and by over 100 meV per atom in 11."]}, "run_times": {"this_property": ["The learned potential PET-OMat, first guess at the structure, which DFT may not use (68 atoms): 14 s on 4 vCPUs (AMD EPYC).", "The learned potential PET-OMat, screening and relaxations of candidate slabs, 5 runs: from 8 s (at most 96 atoms) to 7.5 min (at most 200 atoms, 3 faces) on 16 vCPUs (AMD EPYC), summing to 20 min.", "r²SCAN+U single point, 14 runs (spin-polarised): from 36 s (68 atoms, 2 k-points, cell with vacuum) to 21 min (204 atoms, 4 k-points, cell with vacuum) on 16 vCPUs, summing to 62 min.", "r²SCAN+U single point, 6 runs (spin-polarised): from 4.6 min (68 atoms, 216 k-points) to 65 min (204 atoms, 20 k-points, cell with vacuum) on 32 vCPUs, summing to 3.4 h.", "r²SCAN+U relaxation in a fixed cell, 8 runs (spin-polarised): from 1.9 min (68 atoms, 3 k-points, cell with vacuum, 9 steps) to 7.2 min (68 atoms, 3 k-points, cell with vacuum, 21 steps) on 16 vCPUs, summing to 35 min.", "r²SCAN+U relaxation in a fixed cell (136 atoms, 12 k-points, spin-polarised, cell with vacuum, 10 steps): 13 min on 32 vCPUs (AMD EPYC).", "r²SCAN+U single point with band energies, 4 runs (spin-polarised): from 18 s (68 atoms, 6 k-points, bands at 1 k-point) to 15 min (136 atoms, 15 k-points, bands at 17 k-points, cell with vacuum) on 16 vCPUs (AMD EPYC), summing to 40 min.", "r²SCAN+U single point, 2 runs (spin-polarised, cell with vacuum): 24 min (136 atoms, 8 k-points) and 2.9 h (204 atoms, 4 k-points) on 32 vCPUs.", "r²SCAN+U single point, with its SCF unconverged, 3 runs (204 atoms, 4 k-points, spin-polarised, cell with vacuum): 40 min to 2.0 h each on 32 vCPUs, summing to 3.9 h.", "r²SCAN+U single point, out of memory, 2 runs (204 atoms, 4 k-points, spin-polarised, cell with vacuum): 22 s each on 32 vCPUs.", "HSE06 single point with band energies (68 atoms, 4 k-points, bands at 1 k-point, spin-polarised): 2.6 min on 32 vCPUs (AMD EPYC).", "PBEsol+U single point, 2 runs (68 atoms, 4 k-points, spin-polarised): 38 to 58 s each on 4 vCPUs (AMD EPYC).", "PBEsol+U search for the lowest filling of the orbitals (68 atoms, 4 k-points, spin-polarised, light settings): 3.3 min on 16 vCPUs (AMD EPYC).", "HSE06 single point with band energies (68 atoms, 4 k-points, bands at 1 k-point, spin-polarised): 12 min on 32 vCPUs (AMD EPYC).", "HSE06 single point, 2 runs (68 atoms, 2 k-points, spin-polarised, cell with vacuum): 26 to 33 min each on 32 vCPUs (AMD EPYC).", "Together these used 427 vCPU-hours.", "These runs were for 7 cuts of its faces together."]}}